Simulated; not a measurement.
{"title": "Hydrogen abstraction by a radical, on α-cristobalite SiO₂(101) with 4.9 single silanols per nm²: first AlMe₂(OiPr) monomer binds at O–H and loses Me as CH₄; and in this step the radical NH₂ takes a hydrogen from the grafted group's OiPr", "sort": "hydrogen abstraction by a radical", "process": "Steps of this sort occur in a plasma's half-cycle of atomic layer deposition. These molecules and this surface are one of many combinations that were calculated for comparison, and need not be a working process.", "equation": "O–AlMe(OiPr)* + NH₂ → O–AlMe(OCMe₂)* + NH₃", "notation": "A star marks what is bound to the surface. The atoms before a grafted atom count the surface's hydrogens that its ligands have taken, and it may be bonded to more. Me is methyl and OiPr is isopropoxo.", "surface": "α-cristobalite SiO₂(101) with 4.9 single silanols per nm², carrying the product of O–H* + AlMe₂(OiPr) → O–AlMe(OiPr)* + CH₄. Its Al atom is bonded to one O and one OH of the face's own", "molecules": ["AlMe₂(OiPr), isopropoxodimethylaluminium (DMAI)", "NH₂, amino radical"], "series": [{"series": "on several surfaces: first AlMe₂(OiPr) monomer binds at X–H and loses Me as CH₄; and in this step the radical NH₂ takes a hydrogen from the grafted group's OiPr", "what_changes": "the surface", "here": "α-cristobalite SiO₂(101) with 4.9 single silanols per nm²"}, {"series": "on α-cristobalite SiO₂(101) with 4.9 single silanols per nm²: first AlMe₂(OiPr) monomer binds at O–H and loses Me as CH₄; and in this step the radical NH₂ takes a hydrogen from the grafted group's L", "what_changes": "which ligand L reacts", "here": "OiPr"}, {"series": "on α-cristobalite SiO₂(101) with 4.9 single silanols per nm²: first AlMe₂(OiPr) monomer binds at O–H and loses Me as CH₄; and in this step the radical R takes a hydrogen from the grafted group's OiPr", "what_changes": "the radical R", "here": "NH₂"}], "method": {"slab": "The slab was cut from the bulk crystal, with two sheets of tetrahedra. Its lowest layers are held at the bulk's places, and their cut bonds are capped with H. Its top was annealed with the learned potential PET-MAD-S 1.6, and r²SCAN+rVV10 then chose among several forms. The cell has r²SCAN+rVV10's own lattice constants. For this record DFT relaxed all but the 40 held atoms of the slab's 127 (AlSi₃₂C₄H₂₅O₆₅), in a periodic cell of 12.86 by 12.86 Å at 99° (1.63 nm²) that is 25 Å high. Any DFT that went into making the slab beforehand, as for its lattice constants, was done in our DFT code, another plane-wave PAW code.", "dft": "Plane-wave PAW DFT in VASP 6.6.1, with a cutoff of 500 eV, the Γ point alone, Gaussian smearing of 0.01 eV and a dipole correction. Each gas is one molecule in a box, at the same cutoff. The PAW datasets are VASP's Al, C_GW_new, H_GW, N_GW_new, O_GW_new and Si, whose projectors are applied in real space on slabs. Structures were converged on r²SCAN+rVV10's own forces, to 0.03 eV/Å unless a doubt says otherwise, by our optimiser, in which a learned potential only chooses the next point. Each energy is then a single point from a fresh start, with its total moment held at a whole number. Where a closed shell on a slab had orbitals that polarise easily, or a narrow gap, a start with opposed moments was tried too, and a triplet if that won, if the gap was narrow or, in r²SCAN+rVV10, if one atom had filled and empty levels close together. A molecule with a small gap was tried at other total moments. Other methods began from r²SCAN+rVV10's moments, and on a slab kept an open shell's total. The lowest state is given, and that search can miss a lower one. The values in HSE06-D3(BJ), rev-vdW-DF2 and RPBE are such single points on r²SCAN+rVV10's structures, and not those methods' own minima or saddles. RPBE has no dispersion term, so can put a state that dispersion binds, as it does a large adsorbed molecule, far too high. Short launches in RPBE start each run, seed its spins, and print the charges of r²SCAN+rVV10's orbitals, which they then hold still. Their energies and forces, of which VASP can warn, aren't used.", "search": "The radical was set down by rule at the most open site, and the path was sought in DFT from there, with no wider search. Each saddle has a negative curvature in DFT, and was followed down on both sides. Another path, or another reaction altogether, may exist.", "zero_point_terms": "They are harmonic, from the vibrations of 16 atoms at and around the reacting bonds, with all the others held. Each is for r²SCAN+rVV10's own states, and needn't suit a method whose value is between others. DFT's are from central differences of 0.03 Å, which soften the turning of an X–H, so that a free H₂'s or HF's reads up to about 200i cm⁻¹. "}, "known_errors": ["This sort of step hasn't been checked against measurements. Where 17 of our saddles' energies from the gas were set against experiments, mostly for small molecules on silicon and metals, r²SCAN+rVV10 was off by 0.38 eV on average (70% of their mean size), and too low in 16. On the same structures the error was 0.30 eV (55%) in rev-vdW-DF2, 0.28 eV (51%) in RPBE. These checks, and any counts of repeated searches, are from calculations in our DFT code, another code. On our DFT code's structures for 81 cases, VASP's barriers and energies differed from that code's by a mean 0.016 eV in r²SCAN+rVV10 (1.4% of their mean size), by 0.009 eV or less in HSE06-D3(BJ) and RPBE (under 1%), and by 0.031 eV in rev-vdW-DF2 (3%). In the 38 quickest of 64 cases that were repeated whole, r²SCAN+rVV10's values differed by a median 0.013 eV (1%). But three of those searches ended with another path or site, and had values up to fourfold, or 1.5 eV, apart.", "In our DFT code, a finer k-mesh moved barriers and reaction energies by under 0.01 eV on average (under 1%), and by 0.17 eV at most.", "Energies are electronic ones, extrapolated to no smearing, with no zero-point, thermal or entropy terms and no spin–orbit coupling. They hold for this slab and coverage, and the slab's size wasn't varied for this case."], "doubts": ["Some of these results are doubtful; see the notes after them."], "reacting_bonds": {"site_and_mechanism": "from a CH bonded to two C and one O", "bonds_to_form": ["N128–H124"], "bonds_to_break": ["C118–H124"]}, "outcome": "One saddle was found on the path. The path's largest rise is from the path's end to the products apart.", "values": [{"quantity": "barrier", "definition": "The energy of the saddle less that of intermediate 1.", "eV": {"r²SCAN+rVV10": 0.18, "HSE06-D3(BJ)": 0.17, "rev-vdW-DF2": 0.09, "RPBE": 0.02}, "agreement": "The slab's 3 methods with dispersion span 0.09 eV, or 50% of r²SCAN+rVV10's value.", "zero_point_term_to_add_eV": {"r²SCAN+rVV10": -0.03}}, {"quantity": "saddle's energy from the gas", "definition": "The energy of the saddle less that of the reactants apart. It's negative where the saddle lies below the gas's level.", "eV": {"r²SCAN+rVV10": -0.64, "HSE06-D3(BJ)": -0.58, "rev-vdW-DF2": -0.68, "RPBE": -0.36}, "agreement": "The slab's 3 methods with dispersion agree on the sign, and span 0.10 eV, or 16% of r²SCAN+rVV10's value. RPBE, without dispersion, has the same sign as r²SCAN+rVV10.", "zero_point_term_to_add_eV": {"r²SCAN+rVV10": 0.04}}, {"quantity": "reverse barrier, with further reactions", "definition": "The energy of the saddle less that of the path's end.", "eV": {"r²SCAN+rVV10": 1.1, "HSE06-D3(BJ)": 1.1, "rev-vdW-DF2": 1.11, "RPBE": 1.06}, "agreement": "The slab's 3 methods with dispersion span 0.01 eV, or 1% of r²SCAN+rVV10's value.", "zero_point_term_to_add_eV": {"r²SCAN+rVV10": -0.1}}, {"quantity": "largest rise, with further reactions", "definition": "Each method's own largest rise from one state to a later one, between the reactants and the products, among the states that it calculated. In r²SCAN+rVV10 it's from the path's end to the products apart.", "eV": {"r²SCAN+rVV10": 1.15, "HSE06-D3(BJ)": 1.08, "rev-vdW-DF2": 1.12, "RPBE": 0.77}, "agreement": "The slab's 3 methods with dispersion span 0.07 eV, or 6% of r²SCAN+rVV10's value.", "zero_point_term_to_add_eV": {"r²SCAN+rVV10": -0.11}}, {"quantity": "adsorption energy", "definition": "The energy of intermediate 1 less that of the reactants apart. It's negative where the gas binds, before it reacts. That state is only where the aimed path led, and no other place was searched.", "eV": {"r²SCAN+rVV10": -0.82, "HSE06-D3(BJ)": -0.75, "rev-vdW-DF2": -0.77, "RPBE": -0.37}, "agreement": "The slab's 3 methods with dispersion agree on the sign, and span 0.07 eV, or 9% of r²SCAN+rVV10's value. RPBE, without dispersion, has the same sign as r²SCAN+rVV10.", "zero_point_term_to_add_eV": {"r²SCAN+rVV10": 0.07}}, {"quantity": "reaction energy", "definition": "The energy of the products apart less that of the reactants apart. It's negative where the step releases energy. The surface after was relaxed from this path's end, and may not be in its lowest form.", "eV": {"r²SCAN+rVV10": -0.59, "HSE06-D3(BJ)": -0.59, "rev-vdW-DF2": -0.67, "RPBE": -0.65}, "agreement": "The slab's 3 methods with dispersion agree on the sign, and span 0.08 eV, or 14% of r²SCAN+rVV10's value. RPBE, without dispersion, has the same sign as r²SCAN+rVV10.", "zero_point_term_to_add_eV": {"r²SCAN+rVV10": 0.04}}, {"quantity": "reaction energy to the lowest product found", "definition": "The same equation's energy, to the lowest product of a separate search over sites and conformers, which a learned potential proposed and DFT relaxed. No path to that product was calculated. This case's series take this value. Its route or site, before it relaxed: from a CH bonded to two C and one O. In it C118 is bonded to O120, C117 and C119.", "eV": {"r²SCAN+rVV10": -0.69, "HSE06-D3(BJ)": -0.71, "rev-vdW-DF2": -0.74, "RPBE": -0.76}, "agreement": "The slab's 3 methods with dispersion agree on the sign, and span 0.05 eV, or 7% of r²SCAN+rVV10's value. RPBE, without dispersion, has the same sign as r²SCAN+rVV10."}, {"quantity": "reaction energy before anything leaves, with further reactions", "definition": "The energy of the path's end less that of the reactants apart.", "eV": {"r²SCAN+rVV10": -1.74, "HSE06-D3(BJ)": -1.68, "rev-vdW-DF2": -1.79, "RPBE": -1.42}, "agreement": "The slab's 3 methods with dispersion agree on the sign, and span 0.11 eV, or 6% of r²SCAN+rVV10's value. RPBE, without dispersion, has the same sign as r²SCAN+rVV10.", "zero_point_term_to_add_eV": {"r²SCAN+rVV10": 0.14}}, {"quantity": "desorption energy of what leaves, with further reactions", "definition": "The energy of the products apart less that of the path's end. It includes the surface's relaxation afterwards, and no barrier to it was searched for.", "eV": {"r²SCAN+rVV10": 1.15, "HSE06-D3(BJ)": 1.08, "rev-vdW-DF2": 1.12, "RPBE": 0.77}, "agreement": "The slab's 3 methods with dispersion agree on the sign, and span 0.07 eV, or 6% of r²SCAN+rVV10's value. RPBE, without dispersion, has the same sign as r²SCAN+rVV10.", "zero_point_term_to_add_eV": {"r²SCAN+rVV10": -0.11}}], "rate_constants": {"about": "log₁₀ of rates in s⁻¹ over one saddle at one site, by harmonic transition-state theory. Each takes its method's energies, and r²SCAN+rVV10's quantum vibrations of the atoms that the zero-point terms cover, with those under 50 cm⁻¹ raised to that. The spread is that of the methods with dispersion. It isn't the whole error, since tunnelling, other paths, anharmonic motion and the other atoms' entropy are left out. None is given where a barrier is too low for the theory, or from a molecule that the method binds by under 3kT. They haven't been checked against measurements, and aren't rates of growth or etching.", "tables": [{"of": "From intermediate 1 over the saddle. The molecule can desorb instead, so this doesn't rank gases by how readily they react. Another stretch of the step rises by more than this barrier, so the whole step can be slower.", "rates": [{"celsius": 100, "log10_per_second": {"r²SCAN+rVV10": 10.8, "HSE06-D3(BJ)": 10.9, "rev-vdW-DF2": null, "RPBE": null}}, {"celsius": 200, "log10_per_second": {"r²SCAN+rVV10": 11.3, "HSE06-D3(BJ)": 11.3, "rev-vdW-DF2": null, "RPBE": null}}, {"celsius": 300, "log10_per_second": {"r²SCAN+rVV10": 11.6, "HSE06-D3(BJ)": 11.6, "rev-vdW-DF2": null, "RPBE": null}}, {"celsius": 400, "log10_per_second": {"r²SCAN+rVV10": 11.8, "HSE06-D3(BJ)": 11.9, "rev-vdW-DF2": null, "RPBE": null}}]}]}, "notes": ["Where two minima follow each other on the path, the saddle between them wasn't located. They can differ in conformation or in bonding.", "HSE06-D3(BJ)'s exact exchange is on VASP's coarser grid (PRECFOCK = Fast). "], "states": {"about": "All of these are r²SCAN+rVV10's, unless a key names another method. An atom's number is its place in the cell, and a bonded neighbour is any atom within about 1.3 times the sum of the covalent radii, which at a saddle can be a mere contact. Energies count from the surface before the step, with any arriving gas far away. An imaginary wavenumber is from DFT's curvature along a direction that the optimiser's model gave, so its size is roughly a lower limit. Stiff vibrations are the harmonic ones above 1300 cm⁻¹, of the atoms around the reacting bonds alone. An atom's moment is that within its Voronoi cell. A slab's gap and edges are those of the whole thin slab at its k-points, surface states and underside included, so they aren't the material's own. Where a molecule has no bound empty level, its LUMO is a state of its box. The dipole is the whole cell's, and is positive where its positive end is on top. Bader's charges are from VASP's smooth valence density, in basins that critic2 found, and in tests lay up to 0.23 e from those of our DFT code (about 6% of Si's, and 10% of H's). ", "in_order": [{"state": "the surface before the step", "is": "a minimum", "lengths_Å": {"C118–H124": 1.1}, "bonded_neighbours_Å": {"C118": "H124 1.10, O120 1.43, C117 1.52, C119 1.52", "H124": "C118 1.10"}, "bader_charges_e": {"C118": 0.59, "H124": -0.06}, "gap_eV": {"r²SCAN+rVV10": 5.28, "HSE06-D3(BJ)": 6.22}, "band_edges_from_the_vacuum_eV": {"r²SCAN+rVV10": {"highest_filled": -6.75, "lowest_empty": -1.47}, "HSE06-D3(BJ)": {"highest_filled": -7.5, "lowest_empty": -1.28}}, "dipole_e_Å": 0.03}, {"state": "the arriving gas", "is": "a molecule of NH₂", "stiff_vibrations_per_cm": [1527, 3339, 3430], "bonded_neighbours_Å": {"N128": "H129 1.03, H130 1.03"}, "bader_charges_e": {"N128": -0.76}, "moments_muB": {"molecule": 1.0, "N128": 0.86}, "homo_lumo_gap_eV": {"r²SCAN+rVV10": 3.94, "HSE06-D3(BJ)": 5.16}}, {"state": "the path's start", "is": "a minimum", "energy_eV": -0.78, "lengths_Å": {"N128–H124": 3.96, "C118–H124": 1.1}}, {"state": "intermediate 1", "is": "a minimum", "energy_eV": -0.82, "lengths_Å": {"N128–H124": 4.11, "C118–H124": 1.1}, "bonded_neighbours_Å": {"C118": "H124 1.10, O120 1.43, C117 1.52, C119 1.52", "H124": "C118 1.10", "N128": "H130 1.02, H129 1.02"}, "bader_charges_e": {"C118": 0.61, "H124": -0.08, "N128": -0.85}, "moments_muB": {"cell": 1.0, "N128": 0.84}, "gap_eV": {"r²SCAN+rVV10": 1.47, "HSE06-D3(BJ)": 2.67}, "dipole_e_Å": 0.29}, {"state": "the saddle", "is": "a saddle", "energy_eV": -0.64, "lengths_Å": {"N128–H124": 2.44, "C118–H124": 1.12}, "angles_deg": {"C118–H124–N128": 158}, "bonded_neighbours_Å": {"C118": "H124 1.12, O120 1.42, C117 1.52, C119 1.52", "H124": "C118 1.12", "N128": "H130 1.02, H129 1.02"}, "bader_charges_e": {"C118": 0.61, "H124": -0.07, "N128": -0.88}, "moments_muB": {"cell": 1.0, "N128": 0.8}, "gap_eV": {"r²SCAN+rVV10": 1.15, "HSE06-D3(BJ)": 2.2}, "dipole_e_Å": 0.5}, {"state": "the path's end", "is": "a minimum", "energy_eV": -1.74, "lengths_Å": {"N128–H124": 1.06, "C118–H124": 1.94}, "bonded_neighbours_Å": {"C118": "O120 1.36, C117 1.50, C119 1.50", "H124": "N128 1.06"}, "bader_charges_e": {"C118": 0.52, "H124": 0.48, "N128": -1.3}, "moments_muB": {"cell": 1.0, "C118": 0.54, "H124": 0.13, "O120": 0.11}, "gap_eV": {"r²SCAN+rVV10": 2.24, "HSE06-D3(BJ)": 2.95}, "dipole_e_Å": 0.74}, {"state": "the surface after the step", "is": "a minimum", "bonded_neighbours_Å": {"C118": "O120 1.37, C119 1.49, C117 1.49"}, "bader_charges_e": {"C118": 0.49}, "moments_muB": {"cell": 1.0, "C118": 0.57, "H102": 0.12, "O120": 0.11}, "gap_eV": {"r²SCAN+rVV10": 2.34, "HSE06-D3(BJ)": 3.07}, "band_edges_from_the_vacuum_eV": {"r²SCAN+rVV10": {"highest_filled": -4.65, "lowest_empty": -2.31}, "HSE06-D3(BJ)": {"highest_filled": -5.18, "lowest_empty": -2.11}}, "dipole_e_Å": 0.1}, {"state": "the leaving gas", "is": "a molecule of NH₃", "lengths_Å": {"N128–H124": 1.01}, "stiff_vibrations_per_cm": [1663, 1665, 3449, 3569, 3574], "bonded_neighbours_Å": {"H124": "N128 1.01", "N128": "H130 1.01, H124 1.01, H129 1.01"}, "bader_charges_e": {"H124": 0.4, "N128": -1.22}, "homo_lumo_gap_eV": {"r²SCAN+rVV10": 6.21, "HSE06-D3(BJ)": 6.75}}]}, "structures": {"about": "Positions in Å of the reacting groups and the atoms that hold them, with the vacuum along +z. The slab is periodic in its plane, so two bonded atoms may be printed a cell apart. The minima and saddles are r²SCAN+rVV10's."}, "notes_on_the_results": {"doubts": ["The equation doesn't show that, and the energies include it.", "At the saddle none of the step's own bonds is clearly forming or breaking: each is either well beyond a bond's length or little changed by the unstable mode, in which H129 moves most. So it's either a very loose saddle or that of another motion on the way, such as a group's turning. Values that rest on it are this path's, and a better path may lie lower.", "The radical takes a hydrogen bond from a surface OH at the path's start and at its top saddle. "]}, "run_times": ["search for the lowest product with the learned potential PET-MAD and D3(BJ), 2 runs (130 to 132 atoms): 586 to 1,055 s each on 16 vCPUs (AMD EPYC).", "first guesses at the step's saddles with the learned potential PET-MAD and D3(BJ) (132 atoms): 555 s on 16 vCPUs (AMD EPYC).", "relaxations with a learned potential, and not DFT (127 atoms): 62 s on one shared H100.", "checks of the proposed structures with the learned potential PET-MAD and D3(BJ) (132 atoms): 58 s on 8 vCPUs (AMD EPYC).", "r²SCAN+rVV10 relaxation in VASP, with the learned potential PET-MAD choosing the steps (112 atoms): 765 s on 16 vCPUs (AMD EPYC).", "r²SCAN+rVV10 single point in VASP, after a rough start in RPBE, 15 runs (112 to 130 atoms): 283 to 542 s each on 32 vCPUs (AMD EPYC, Intel Xeon).", "r²SCAN+rVV10 relaxation of a molecule in VASP, with the learned potential PET-MAD choosing the steps, 3 runs (3 to 20 atoms): 128 to 2,907 s each on 8 vCPUs (AMD EPYC, Intel Xeon).", "r²SCAN+rVV10 single point of a molecule in VASP, after a rough start in RPBE, 3 runs (3 to 20 atoms): 111 to 290 s each on 8 vCPUs (AMD EPYC).", "r²SCAN+rVV10 relaxation in VASP, with the learned potential PET-MAD choosing the steps, 10 runs (126 to 127 atoms): 372 to 4,399 s each on 32 vCPUs (AMD EPYC, Intel Xeon).", "r²SCAN+rVV10 search for saddles and their ends in VASP, with the learned potential PET-MAD choosing the steps (130 atoms): 22,177 s on 32 vCPUs (AMD EPYC).", "rev-vdW-DF2 single point in VASP, after a rough start in RPBE, 6 runs (126 to 130 atoms): 244 to 634 s each on 16 vCPUs (AMD EPYC, Intel Xeon).", "RPBE single point in VASP, after a rough start in RPBE, 6 runs (126 to 130 atoms): 221 to 485 s each on 16 vCPUs (AMD EPYC, Intel Xeon).", "HSE06-D3(BJ) single point in VASP, after a rough start in RPBE, 6 runs (126 to 130 atoms): 686 to 1,082 s each on 32 vCPUs (AMD EPYC, Intel Xeon).", "rev-vdW-DF2 single point of a molecule in VASP, after a rough start in RPBE, 2 runs (3 to 4 atoms): 39 to 164 s each on 8 vCPUs (AMD EPYC).", "RPBE single point of a molecule in VASP, after a rough start in RPBE, 2 runs (3 to 4 atoms): 17 to 84 s each on 8 vCPUs (AMD EPYC).", "HSE06-D3(BJ) single point of a molecule in VASP, after a rough start in RPBE, 2 runs (3 to 4 atoms): 28 to 76 s each on 8 vCPUs (AMD EPYC).", "r²SCAN+rVV10 force constants by finite differences in VASP, 5 runs (126 to 130 atoms): 5,568 to 21,889 s each on 32 vCPUs (AMD EPYC, Intel Xeon).", "r²SCAN+rVV10 force constants by finite differences in VASP, 2 runs (3 to 4 atoms): 613 to 2,277 s each on 8 vCPUs (AMD EPYC)."]}